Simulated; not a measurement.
{"formula": "Ba3Ga2Ge3", "space_group": "Cmcm", "property": "band gap", "method": {"name": "HSE06, without phonons or spin–orbit coupling", "program": "dft", "known_error": "In our tests HSE06 closed several narrow gaps, of up to 0.3 eV, and an optical one of 0.75 eV. A zero can also be false where the real crystal has a lower symmetry."}, "values": {"band_gap_eV": 0.0}, "structure": {"cell": {"a": 4.653, "b": 12.838, "c": 15.351}, "sites": [["Ba", "4c", 0, 0.1493, 0.25], ["Ba", "8f", 0, 0.4281, 0.103], ["Ga", "8f", 0, 0.2653, 0.5979], ["Ge", "4c", 0, 0.842, 0.25], ["Ge", "8f", 0, 0.1569, 0.0443]], "relaxed_in": "r²SCAN", "starting_structure": "a calculated one from the Alexandria database"}, "ground_state": {"method": "r²SCAN", "program": "dft", "energy_above_hull_meV_per_atom": 61, "band_gap_eV": 0.0, "magnetic_order": "none"}, "notes_on_the_results": {"notes": ["The valence and conduction bands overlap, by at least 0.52 eV."]}, "run_times": {"this_property": ["HSE06 single point with band energies (16 atoms, 54 k-points, bands at 12 k-points): 35 s on 32 vCPUs (AMD EPYC)."]}}